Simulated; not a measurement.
{"formula": "CsNa2GaF6", "space_group": "R3", "property": "Bader charges", "method": {"name": "r²SCAN, with Bader's analysis of the density", "program": "our DFT code", "known_error": "In our tests on over 100 crystals, our DFT code's and VASP's mean charges of an element differed by 0.01 e in the median, and by about 0.3 e at most, in perchlorates, where our DFT code's match a calculation with all the electrons."}, "notes": ["A Bader charge is not an oxidation state: in a salt it's usually smaller, and in an alloy it also counts how the atoms share the space.", "Our own script averages the atoms' charges, and gives any maximum of the density on a bond between two like atoms of a non-metal or metalloid to those atoms.", "The remaining notes are on the crystal's structure and ground state.", "The gap of a halide in r²SCAN is typically 25 to 35% too narrow, by our tests."], "values": {"mean_charges_e": {"Cs": 0.92, "Na": 0.91, "Ga": 2.18, "F": -0.82}, "mean_basin_volumes_Å3": {"Cs": 33.7, "Na": 8.7, "Ga": 6.6, "F": 16.2}}, "structure": {"cell": {"a": 5.835, "c": 15.842}, "sites": [["Cs", "3a", 0, 0, 0], ["Na", "3a", 0, 0, 0.2147], ["Na", "3a", 0, 0, 0.7359], ["Ga", "3a", 0, 0, 0.5386], ["F", "9b", 0.0473, 0.2969, 0.4757], ["F", "9b", 0.1469, 0.7704, 0.2822]], "relaxed_in": "r²SCAN", "starting_structure": "a calculated one from the Alexandria database"}, "ground_state": {"method": "r²SCAN", "program": "our DFT code", "energy_above_hull_meV_per_atom": 75, "magnetic_order": "none"}, "run_times": {"this_property": ["Our DFT code, r²SCAN single point with Bader charges (10 atoms, 320 k-points): 8 s on 4 vCPUs (AMD EPYC)."]}}